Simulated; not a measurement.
{"formula": "Pt5Cu", "space_group": "C2/m", "property": "plasma frequency and Fermi velocity", "method": {"name": "r²SCAN", "program": "The DFT code and BoltzTraP2 26.3.1", "known_error": "In our tests on 28 metals, its plasma frequencies missed the measured ones by 13% in the median and were mostly too high, most of all in the magnets Fe and FeSn, at 1.7 and 2.6 times the measured."}, "notes": ["BoltzTraP2 interpolated the bands from 4730 irreducible k-points. The sums over the Fermi surface are at 300 K, without spin–orbit coupling. The plasma frequency is Drude's, unscreened. All electrons are taken to have one mean free path λ, which isn't calculated. Correlations that make electrons heavier are left out."], "caution": "The crystal's structure or ground state is in some doubt; see the notes after the results.", "structure": {"cell": {"a": 12.004, "b": 2.754, "c": 5.492, "beta": 103.05}, "sites": [["Pt", "2a", 0, 0, 0], ["Pt", "4i", 0.3345, 0, 0.6654], ["Pt", "4i", 0.3392, 0, 0.174], ["Cu", "2c", 0, 0, 0.5]], "relaxed_in": "r²SCAN", "starting_structure": "a calculated one from the Alexandria database"}, "values": {"plasma_frequency_eV": 6.09, "rms_fermi_velocity_1e5_m_per_s": 4.32, "resistivity_times_mean_free_path_1e-16_ohm_m2": 6.73, "lowest_plasma_frequency_eV": 4.6, "highest_plasma_frequency_eV": 6.91, "resistivity_times_mean_free_path_along_best_axis_1e-16_ohm_m2": 5.19, "resistivity_times_mean_free_path_along_worst_axis_1e-16_ohm_m2": 10.4}, "ground_state": {"method": "r²SCAN", "program": "dft", "energy_above_hull_meV_per_atom": 23, "magnetic_order": "none"}, "notes_on_the_results": {"notes": ["The plasma frequency is 6.91 eV along b, 6.51 at 16° from the normal to the ab plane and 4.60 at 16° from a, with a root mean square of 6.09. On their own k-mesh, these sums have 1.12 states per eV and atom at the Fermi level.", "The resistivity times λ is 5.19 × 10⁻¹⁶ Ω m² along b, 6.38 at 16° from the normal to the ab plane and 10.4 at 16° from a, with a harmonic mean of 6.73.", "The remaining notes are on the crystal's structure and ground state.", "Another structure of this formula, one from Alexandria in space group Cmmm, lies 17 meV per atom below the crystal."]}, "run_times": {"this_property": ["r²SCAN single point with band energies, 11 runs (6 atoms, 600 k-points): from 7 s (bands at 320 k-points) to 34 s (bands at 1,183 k-points) on 16 vCPUs, summing to 2.6 min.", "BoltzTraP2, band interpolation and Boltzmann transport, 3 runs (6 atoms, 11 bands): from 15 s (262 irreducible k-points) to 44 s (1,968 irreducible k-points) on 4 vCPUs (AMD EPYC), summing to 76 s.", "BoltzTraP2, band interpolation and Boltzmann transport (6 atoms, 11 bands, 4,730 irreducible k-points): 84 s on 32 vCPUs (AMD EPYC).", "Together these used 91 vCPU-minutes."]}}